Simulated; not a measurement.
{"formula": "MgO", "crystal": "MgO", "space_group": "Fm-3m", "property": "how much a point defect lowers the lattice thermal conductivity", "of": {"defect": "Al on Mg's site", "site": "4a (0, 0, 0)", "charge": 1, "unpaired_electrons": 0, "guest's_distance_from_that_site_in_r²SCAN_Å": 0.0, "masses_amu": {"Al": 27.0, "Mg": 24.3}, "1e20_per_cm3_as_percent_of_the_atoms": 0.092}, "series": ["Defects on Mg's site in MgO, at a charge of +1, as scatterers of heat", "Al on Mg's site in MgO, at each charge, as a scatterer of heat", "Al on Mg's site in different crystals, at a charge of +1, as a scatterer of heat"], "method": {"programs": "VASP 6.6.1 for the forces, phono3py 4.13 for three-phonon scattering and the Boltzmann equation, FourPhonon 1.3 for four-phonon scattering, and our own scripts for the sum over the three lowest branches, isotope scattering (by Tamura's formula), relaxations, force constants and T-matrix", "steps": ["The defect's spin and starting structure were taken from a separate search of ours in VASP, among several structures. By that search's energies in r²SCAN, set against HSE06's band edges, this is its stable charge for Fermi levels from 0 to 6.49 eV above the valence-band top, in a gap of 6.54 eV.", "It was relaxed in r²SCAN in supercells of 64 and 216 sites, and from r²SCAN's structure in HSE06 and in PBEsol in 64, each at that method's own lattice constants, in a uniform background charge. Since one k-point can distort a defect in the small supercell, r²SCAN relaxed it there with 4 symmetric ones, and the force that one alone then leaves was taken out of the other two methods' relaxations. Its distances and stretching constants are given for the large supercell in r²SCAN, and for the small one in the other two.", "In each of those, force constants were calculated for the guest and its first neighbours, and for any far-moved or spin-bearing atoms and their neighbours, by moves of ±0.02 Å, with symmetry used for equivalent atoms. In r²SCAN's small supercell that was done for the nearest 19 atoms, out to about the second neighbours, and every method takes the outer ones' part from there. HSE06 and PBEsol take the change from the small supercell to the large one from r²SCAN. Further out, to about 8 Å, the change in the force constants comes from the defect's strain and the pure crystal's third-order constants.", "Each phonon's rate of scattering is the T-matrix's, which holds to all orders for one defect in an endless crystal (after Mingo and others, 2010). It's averaged over the defect's orientations, multiplied by the concentration, and added to the phonon's other rates. A rate that is given for a frequency is a weighted mean over the phonons within about 12% of it, each scaled to it as the fourth power (or within about 20% and as the square, for the pure crystal's). So near a sharp resonance it can be far from the rate at that very frequency. Mass and bonds interfere, so their separate parts don't add up to the whole. A resonance here is a frequency at which one scattering channel's phase shift rises through an odd multiple of π/2, where that channel scatters as strongly as it can. It may be sharp or very broad, and is counted only if the shift goes on by at least 0.1π before it falls back. The shifts are found with the crystal's spectrum smoothed over about 0.2% of its highest frequency, so a resonance that needs a sharper feature of that spectrum, such as a flat band's edge, isn't counted. In 200 tests on coarser grids of frequencies and wavevectors, 96% gave the same result within 3%. In the others the lowest resonance moved by up to 60%, or was found on only one grid.", "The pure crystal was relaxed in each method, at 0 K and with no thermal expansion. HSE06's was relaxed in r²SCAN with the hybrid's change in the forces and stress added, as found in a supercell of 64 atoms.", "Its harmonic force constants come from moving each atom by ±0.02 Å, in r²SCAN in a supercell of 216 atoms. HSE06's and PBEsol's are those, plus the method's own difference from r²SCAN in 64 atoms. Each supercell has one k-point, away from Γ, and a cutoff of 420 eV. The dipoles' long-range part has VASP's Born charges in PBEsol, and the electronic permittivity in r²SCAN from our DFT code. It's multiplied by 1.01 in HSE06 and 0.92 in PBEsol, as fitted to their distant force constants.", "Its third- and fourth-order constants were fitted to the forces in small, randomly shaken supercells, in r²SCAN and in PBEsol. HSE06 has no fit of its own. It takes r²SCAN's, with the third order multiplied by 0.98, the ratio of the two methods' cubic forces in one shaken supercell.", "The conductivity is the lattice's alone, with three-phonon, four-phonon and natural isotope scattering, and is a mean over directions unless one is named. Relaxation times were summed over a mesh of 29,791 wavevectors, except in the three lowest branches, which our own script summed over 6,000 distinct ones that crowd towards Γ. There the three- and four-phonon rates are interpolated, with the three-phonon ones near Γ calculated on meshes two and four times as fine. For longer waves than were calculated, both are taken to fall as the square of the frequency. What the full solution of the Boltzmann equation adds to the relaxation times' result was taken from a mesh of 9,261 wavevectors, and the tunnelling between branches was added."], "known_error": "This method missed our pass mark against measurements at 300 K. For 11 impurities that give few free carriers, r²SCAN's added thermal resistivity is typically off by a factor of 1.6, either way, where the mark was 1.5. The worst three are off by 2.5 to 3, and the conductivity itself typically by 22%. Of 21 pairs of their samples that differ clearly, 15 are in the right order. A twelfth impurity gave no result. No oxide is in that check. It's much worse for dopants that give free carriers. For five in Si, 3C-SiC and GaN, the measured added resistivity is typically four times r²SCAN's, and can be far more, probably because the carriers' own scattering is left out. So these values aren't those of a crystal with that many free carriers. The change in the force constants is cut off beyond the nearest atoms, in every method alike. Against r²SCAN's own forces for a frozen sound wave, on ten dopants, that put the bonds' part of the scattering off by about 10% in the middle of the acoustic band, and by a typical factor of 1.5 (2.7 at worst) at the lowest frequencies tested, either way. Against published calculations of 12 defects, r²SCAN's added resistivity is within 40% for nine. For three shallow dopants it's about two to four times smaller than theirs, which we haven't explained."}, "results": {"r²SCAN": {"mean_conductivity_at_300_K_without_free_carriers_W_per_m_K": {"pure": 50.4, "1e17 per cm³": 50.4, "1e18 per cm³": 50.3, "1e19 per cm³": 49.9, "1e20 per cm³": 46.6, "1e21 per cm³": 32.9}, "defects_per_cm3_that_lower_it_by": {"a tenth": 1.4e+20, "half": "over 1e21"}, "with_1e20_defects_per_cm3": {"fall_at_300_K_percent": 7.5, "added_thermal_resistivity_at_300_K_m_K_per_kW": 1.6, "conductivity_at_300_K_with_part_of_the_scattering_W_per_m_K": {"the change of mass alone": 50.2, "the change of the bonds alone": 46.4}, "other_conductivities_W_per_m_K": {"at 200 K": {"pure": 81.8, "with_defects": 73.0}, "at 400 K": {"pure": 36.0, "with_defects": 34.1}, "at 600 K": {"pure": 22.3, "with_defects": 21.6}, "with boundaries that limit free paths to 20 nm, at 300 K": {"pure": 19.7, "with_defects": 18.5}, "with boundaries that limit free paths to 100 nm, at 300 K": {"pure": 32.9, "with_defects": 30.3}, "with boundaries that limit free paths to 1000 nm, at 300 K": {"pure": 44.2, "with_defects": 40.6}}, "below_which_half_of_the_heat_is_carried_by_relaxation_times_at_300_K": {"frequency_THz": {"pure": 6.9}, "free_path_nm": {"pure": 33}}, "mean_scattering_rates_of_phonons_at_300_K_per_ns": {"2 THz": {"by_the_defects": 0.039, "by_their_mass_alone": 0.0011, "by_their_bonds_alone": 0.039, "in_the_pure_crystal": 55}, "3 THz": {"by_the_defects": 0.21, "by_their_mass_alone": 0.0062, "by_their_bonds_alone": 0.2, "in_the_pure_crystal": 140}, "4 THz": {"by_the_defects": 0.72, "by_their_mass_alone": 0.022, "by_their_bonds_alone": 0.68, "in_the_pure_crystal": 300}, "6 THz": {"by_the_defects": 9.7, "by_their_mass_alone": 0.18, "by_their_bonds_alone": 8.7, "in_the_pure_crystal": 330}, "8 THz": {"by_the_defects": 55, "by_their_mass_alone": 2.1, "by_their_bonds_alone": 54, "in_the_pure_crystal": 370}, "12 THz": {"by_the_defects": 67, "by_their_mass_alone": 1.2, "by_their_bonds_alone": 69, "in_the_pure_crystal": 540}}}, "lowest_resonance": {"frequency_THz": 10}, "the_guest's_neighbours": [{"to": "6 O", "stretching_constant_eV_per_Å2": 1.6}], "Mg's_neighbours_in_the_pure_crystal": [{"to": "6 O", "distance_Å": 2.1, "stretching_constant_eV_per_Å2": 1.4}], "principal_stiffnesses_against_moving_that_atom_alone_eV_per_Å2": {"Al": [17.5, 17.5, 17.5], "Mg in the pure crystal": [12.3, 12.3, 12.3]}}, "HSE06": {"mean_conductivity_at_300_K_without_free_carriers_W_per_m_K": {"pure": 51.2, "1e17 per cm³": 51.2, "1e18 per cm³": 51.2, "1e19 per cm³": 50.7, "1e20 per cm³": 46.7, "1e21 per cm³": 32.0}, "defects_per_cm3_that_lower_it_by": {"a tenth": 1.2e+20, "half": "over 1e21"}, "with_1e20_defects_per_cm3": {"fall_at_300_K_percent": 8.8, "added_thermal_resistivity_at_300_K_m_K_per_kW": 1.9, "conductivity_at_300_K_with_part_of_the_scattering_W_per_m_K": {"the change of mass alone": 51.1, "the change of the bonds alone": 46.6}, "other_conductivities_W_per_m_K": {"at 200 K": {"pure": 83.3, "with_defects": 72.9}, "at 400 K": {"pure": 36.7, "with_defects": 34.4}, "at 600 K": {"pure": 22.6, "with_defects": 21.8}, "with boundaries that limit free paths to 20 nm, at 300 K": {"pure": 19.8, "with_defects": 18.5}, "with boundaries that limit free paths to 100 nm, at 300 K": {"pure": 33.2, "with_defects": 30.1}, "with boundaries that limit free paths to 1000 nm, at 300 K": {"pure": 44.8, "with_defects": 40.5}}, "below_which_half_of_the_heat_is_carried_by_relaxation_times_at_300_K": {"frequency_THz": {"pure": 6.8}, "free_path_nm": {"pure": 34}}, "mean_scattering_rates_of_phonons_at_300_K_per_ns": {"2 THz": {"by_the_defects": 0.073, "by_their_mass_alone": 0.0011, "by_their_bonds_alone": 0.072, "in_the_pure_crystal": 53}, "3 THz": {"by_the_defects": 0.36, "by_their_mass_alone": 0.0064, "by_their_bonds_alone": 0.36, "in_the_pure_crystal": 130}, "4 THz": {"by_the_defects": 1.2, "by_their_mass_alone": 0.023, "in_the_pure_crystal": 290}, "6 THz": {"by_the_defects": 16, "by_their_mass_alone": 0.19, "by_their_bonds_alone": 15, "in_the_pure_crystal": 330}, "8 THz": {"by_the_defects": 69, "by_their_mass_alone": 2.2, "by_their_bonds_alone": 68, "in_the_pure_crystal": 370}, "12 THz": {"by_the_defects": 69, "by_their_mass_alone": 1.2, "by_their_bonds_alone": 71, "in_the_pure_crystal": 540}}}, "lowest_resonance": {"frequency_THz": 10}, "the_guest's_neighbours": [{"to": "6 O", "stretching_constant_eV_per_Å2": 1.0}], "Mg's_neighbours_in_the_pure_crystal": [{"to": "6 O", "distance_Å": 2.1, "stretching_constant_eV_per_Å2": 1.3}], "principal_stiffnesses_against_moving_that_atom_alone_eV_per_Å2": {"Al": [17.0, 17.0, 17.0], "Mg in the pure crystal": [12.3, 12.3, 12.3]}}, "PBEsol": {"mean_conductivity_at_300_K_without_free_carriers_W_per_m_K": {"pure": 50.5, "1e17 per cm³": 50.5, "1e18 per cm³": 50.5, "1e19 per cm³": 50.0, "1e20 per cm³": 46.0, "1e21 per cm³": 31.1}, "defects_per_cm3_that_lower_it_by": {"a tenth": 1.1e+20, "half": "over 1e21"}, "with_1e20_defects_per_cm3": {"fall_at_300_K_percent": 9.0, "added_thermal_resistivity_at_300_K_m_K_per_kW": 2.0, "conductivity_at_300_K_with_part_of_the_scattering_W_per_m_K": {"the change of mass alone": 50.4, "the change of the bonds alone": 45.8}, "other_conductivities_W_per_m_K": {"at 200 K": {"pure": 81.1, "with_defects": 70.8}, "at 400 K": {"pure": 36.2, "with_defects": 33.8}, "at 600 K": {"pure": 22.3, "with_defects": 21.4}, "with boundaries that limit free paths to 20 nm, at 300 K": {"pure": 20.0, "with_defects": 18.6}, "with boundaries that limit free paths to 100 nm, at 300 K": {"pure": 33.5, "with_defects": 30.4}, "with boundaries that limit free paths to 1000 nm, at 300 K": {"pure": 44.8, "with_defects": 40.4}}, "below_which_half_of_the_heat_is_carried_by_relaxation_times_at_300_K": {"frequency_THz": {"pure": 6.9}, "free_path_nm": {"pure": 30}}, "mean_scattering_rates_of_phonons_at_300_K_per_ns": {"2 THz": {"by_the_defects": 0.069, "by_their_mass_alone": 0.0012, "by_their_bonds_alone": 0.068, "in_the_pure_crystal": 55}, "3 THz": {"by_the_defects": 0.34, "by_their_mass_alone": 0.0069, "by_their_bonds_alone": 0.33, "in_the_pure_crystal": 150}, "4 THz": {"by_the_defects": 1.2, "by_their_mass_alone": 0.025, "in_the_pure_crystal": 290}, "6 THz": {"by_the_defects": 17, "by_their_mass_alone": 0.21, "by_their_bonds_alone": 15, "in_the_pure_crystal": 310}, "8 THz": {"by_the_defects": 62, "by_their_mass_alone": 2.5, "by_their_bonds_alone": 62, "in_the_pure_crystal": 350}, "12 THz": {"by_the_defects": 70, "by_their_mass_alone": 1.3, "by_their_bonds_alone": 73, "in_the_pure_crystal": 550}}}, "lowest_resonance": {"frequency_THz": 9.8}, "the_guest's_neighbours": [{"to": "6 O"}], "Mg's_neighbours_in_the_pure_crystal": [{"to": "6 O", "distance_Å": 2.1, "stretching_constant_eV_per_Å2": 1.3}], "principal_stiffnesses_against_moving_that_atom_alone_eV_per_Å2": {"Al": [16.3, 16.3, 16.3], "Mg in the pure crystal": [11.8, 11.8, 11.8]}}}, "structure": {"host": {"cell_in_Å": {"r²SCAN": {"a": 4.193}, "HSE06": {"a": 4.197}, "PBEsol": {"a": 4.208}}, "sites_in_r²SCAN": [["Mg", "4a", 0.0, 0.0, 0.0], ["O", "4b", 0.5, 0.5, 0.5]], "starting_structure": "a measured one from the Crystallography Open Database"}, "the_guest's_place_in_r²SCAN_as_fractions_of_the_cell": [0.0, 0.0, 0.0], "nearby_atoms_in_r²SCAN_in_Å_from_the_guest_with_x_along_a_and_y_in_the_plane_of_a_and_b": [["Al", 0.0, 0.0, 0.0], ["O", 0.0, 0.0, 1.97], ["O", 0.0, 1.97, 0.0], ["O", -1.97, 0.0, 0.0], ["O", 1.97, 0.0, 0.0], ["O", 0.0, -1.97, 0.0], ["O", 0.0, 0.0, -1.97], ["Mg", 2.1, 2.1, 0.0], ["Mg", -2.1, -2.1, 0.0], ["Mg", -2.1, 0.0, -2.1], ["Mg", 0.0, 2.1, -2.1], ["Mg", 2.1, 0.0, 2.1], ["Mg", 0.0, -2.1, 2.1], ["Mg", 2.1, -2.1, 0.0], ["Mg", 0.0, -2.1, -2.1], ["Mg", 2.1, 0.0, -2.1], ["Mg", -2.1, 2.1, 0.0], ["Mg", -2.1, 0.0, 2.1], ["Mg", 0.0, 2.1, 2.1]]}, "notes": {"on all the methods": ["These values are for this defect alone, spread at random, with no clusters or precipitates. The higher concentrations may be far more than the crystal can dissolve.", "A charged defect comes with free carriers or with other defects that balance its charge, and their own scattering is left out, as is any heat that carriers conduct. For a shallow dopant, the free carriers can scatter more than the dopant does.", "The charge's pull on the ions is included only within the supercell. In 16 tests in r²SCAN, carrying it on to 11 Å by Coulomb's law typically raised the added resistivity by about 10% (from −4 to +21%), so it's probably a little low here, unless other charges screen that pull. The rates at the lowest frequencies typically rose by half, and at most nearly threefold, while some others fell. In 56 more tests it moved the lowest resonance by over 10% in about a tenth, and at most by a factor of two.", "Spin–orbit coupling is left out.", "In r²SCAN, the added resistivity at 1e20 per cm³ changes by 0.73% without the finest mesh of wavevectors, by relaxation times, and by 1.1% if the second neighbours' own force constants come from the strain alone.", "The pure crystal's own force constants and scattering rates were calculated once beforehand, in 138 core-hours, which the runs below leave out.", "VASP prints its BRMIX warning once in a charged cell's first, rough run, since that starts from neutral atoms' density. That one is harmless."]}, "run_times": ["r²SCAN relaxation in VASP, 2 runs (64 to 216 atoms): 342 to 560 s each on 32 vCPUs (AMD EPYC, Intel Xeon).", "r²SCAN relaxation in VASP (64 atoms): 34 s on 16 vCPUs (AMD EPYC).", "r²SCAN force constants in VASP (64 atoms): 447 s on 16 vCPUs (Intel Xeon).", "the change in the force constants, and the supercell's stability, 4 runs: 2 to 3 s each on 4 vCPUs (AMD EPYC).", "r²SCAN force constants in VASP (216 atoms): 2,566 s on 32 vCPUs (Intel Xeon).", "the T-matrix, and the Boltzmann equation in phono3py, 3 runs: 264 to 425 s each on 16 vCPUs (AMD EPYC, Intel Xeon).", "the scattering's phase shifts, for any resonances, 3 runs: 72 to 88 s each on 16 vCPUs (AMD EPYC, Intel Xeon).", "HSE06 relaxation in VASP (64 atoms): 152 s on 16 vCPUs (AMD EPYC).", "HSE06 force constants in VASP (64 atoms): 1,113 s on 16 vCPUs (AMD EPYC).", "PBEsol relaxation in VASP (64 atoms): 28 s on 16 vCPUs (Intel Xeon).", "PBEsol force constants in VASP (64 atoms): 131 s on 16 vCPUs (AMD EPYC)."]}